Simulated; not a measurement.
{"material": "amorphous Be₂Y₂O₅ on monolayer MoS₂", "family": "amorphous insulators on monolayer channels", "design": {"channel": "MoS2", "host": "Be", "guest": "Y", "share": 0.5, "nitrogen": 0}, "what": "one periodic stack of amorphous Be₂Y₂O₅ and monolayer MoS₂, with two interfaces", "formula": "Be28Mo12Y28H8O74S24", "method": "A stack is periodic, with one perfect trigonal prismatic sheet of 12 formula units between the two faces of a film of the insulator. The film was melted and quenched alone by the learned potential PET-MAD, with every mass set to 25 u, and four hydrogens on each face, which extra anions balance (two H₂O in an oxide). Restraints kept it within 21 Å, the anions apart, and each hydrogen on an anion near its face. That potential, with D3's dispersion, laid the sheet on the film and set the stack's height. Then r²SCAN+rVV10 relaxed its atoms for up to about eight steps at Γ, and r²SCAN at one other k-point lined up the sheet and the film's middle by the potentials at their atoms. The insulator's edges are medians over 6 cells of the glass alone, which PET-MAD quenched and r²SCAN relaxed. They are from PBE0 with 1/ε∞ of exact exchange, in one snapshot of PET-MAD's zero-point and 300 K vibrations. The sheet is cut from the 2H crystal, as r²SCAN+rVV10 relaxes that. Its edges are the free sheet's in HSE06, each moved as spin–orbit coupling moves r²SCAN's. The code is our DFT code, but for the crystal, the spin–orbit shifts and the glass's ε∞, which are VASP's.", "check_against_measurements": {"summary": "This method failed its check, against 20 barriers for holes by photoemission on MoS₂ and WS₂ of one or more layers. A change of insulator was 1.31 eV off (root mean square), where 0.5 was allowed and predicting no change gives 1.28. The values were 1.0 eV off, and the worst, one each of TiO₂ and ZnO, 2.5 eV. Three changes of channel on silica were 0.95 eV off, against 0.57. Six conduction edges by internal photoemission were from 0.4 eV too low to 1.4 eV too high. These figures are from before hydrogen was tethered to the anions in the melt. The channel's gap, which the barrier for electrons subtracts, is unchecked, as are the density, the permittivity and the bonds.", "properties": {}}, "caveats": ["The barriers rest on the dipoles of the film's faces, which the potential and the assumed amount of hydrogen set, and the standard errors leave that out. The potential feels no long-range field, and nothing keeps a film unpolarised. So a stack's barriers are for the film's middle, between faces whose own can differ by 2 eV. An insulator that is grown on a sheet may meet it quite differently, and its screening of the sheet's gap isn't included.", "A stack has a gap if r²SCAN gives it over 0.3 eV at its one k-point. The others are averaged in, and the mean is unsound if they are the majority.", "By our own rule, a cell is partly crystallised if its cations' strongest Bragg peak is over half a perfect crystal's. Glassy ones have 0.15 to 0.4 of it, and some lie between.", "The hybrid's gaps of these glasses can miss those of real films by about 2 eV either way. Silica's is 9.9 eV against a measured 8.9 (Afanas'ev and Stesmans, 2000).", "The quick quench leaves defects in some films, such as molecules of water, or silicon with under four anions."], "this_stack": {"electron_barrier_ev": 3.71, "hole_barrier_ev": 0.779, "r2scan_gap_at_one_k_point_ev": 1.58}, "mean_of_all_stacks": {"electron_barrier_ev": 3.747, "hole_barrier_ev": 0.743, "percent_with_a_gap": 100.0}, "partly_crystallised": false, "strongest_bragg_peak_of_the_cations": 0.164, "closest_pair_across_without_hydrogen": {"atoms": "S–O", "angstrom": 3.08}, "hydrogens_on_no_anion": 0, "oxygens_with_two_or_more_hydrogens": 0, "quench_ps": 14.7, "structure_from_learned_potential": {"lattice_angstrom": [[11.0, 0.0, 0.0], [-5.5, 9.526, 0.0], [0.0, 0.0, 23.958]], "sites_fractional": [["Mo", 0.1559, 0.6549, 0.0652], ["S", 0.8244, 0.3236, 0.0024], ["S", 0.8237, 0.3239, 0.1309], ["Mo", 0.3224, 0.9895, 0.0666], ["S", 0.9901, 0.6563, 0.0011], ["S", 0.9911, 0.6566, 0.1308], ["Mo", 0.1586, 0.1562, 0.0664], ["S", 0.8239, 0.8234, 0.0011], ["S", 0.8237, 0.8226, 0.1311], ["Mo", 0.3243, 0.4891, 0.0658], ["S", 0.9921, 0.1565, 0.0026], ["S", 0.9913, 0.1567, 0.1312], ["Mo", 0.49, 0.8222, 0.0652], ["S", 0.1573, 0.4889, 0.0006], ["S", 0.158, 0.4907, 0.1308], ["Mo", 0.4903, 0.3229, 0.0666], ["S", 0.1576, 0.9899, 0.0012], ["S", 0.1566, 0.9902, 0.1315], ["Mo", 0.6576, 0.6563, 0.0659], ["S", 0.3248, 0.3224, 0.001], ["S", 0.3241, 0.3232, 0.1306], ["Mo", 0.8244, 0.9891, 0.0663], ["S", 0.4909, 0.6558, 0.0007], ["S", 0.4909, 0.6568, 0.1304], ["Mo", 0.6564, 0.1567, 0.0666], ["S", 0.3234, 0.8237, 0.0009], ["S", 0.3213, 0.8203, 0.1292], ["Mo", 0.8238, 0.4905, 0.0663], ["S", 0.4887, 0.1555, 0.0025], ["S", 0.49, 0.1562, 0.132], ["Mo", 0.9907, 0.8233, 0.0661], ["S", 0.6572, 0.4891, 0.0016], ["S", 0.6572, 0.4908, 0.131], ["Mo", 0.9915, 0.3236, 0.0665], ["S", 0.658, 0.9913, 0.0013], ["S", 0.6568, 0.9891, 0.1307], ["O", 0.1383, 0.5247, 0.5953], ["Be", 0.8692, 0.1138, 0.6306], ["Y", 0.6592, 0.6434, 0.4864], ["O", 0.9247, 0.1683, 0.6982], ["Y", 0.7923, 0.5518, 0.608], ["Be", 0.6729, 0.2926, 0.3511], ["Be", 0.1148, 0.3031, 0.4466], ["Y", 0.6418, 0.0159, 0.8632], ["Be", 0.8466, 0.5699, 0.4888], ["Be", 0.143, 0.4972, 0.7743], ["O", 0.6967, 0.4596, 0.5112], ["O", 0.1679, 0.0075, 0.6828], ["Y", 0.975, 0.5768, 0.3931], ["O", 0.3517, 0.2213, 0.2586], ["O", 0.5435, 0.5221, 0.8702], ["O", 0.9378, 0.9224, 0.3389], ["O", 0.4948, 0.1524, 0.6871], ["O", 0.9003, 0.6005, 0.7609], ["Be", 0.1329, 0.6552, 0.6143], ["O", 0.2502, 0.6611, 0.7999], ["O", 0.8207, 0.7391, 0.6667], ["O", 0.5023, 0.8126, 0.8858], ["O", 0.7618, 0.1937, 0.506], ["O", 0.8587, 0.6729, 0.4411], ["Be", 0.6533, 0.9379, 0.6217], ["O", 0.4856, 0.5286, 0.5401], ["O", 0.5419, 0.1668, 0.563], ["O", 0.622, 0.0599, 0.4111], ["O", 0.3843, 0.9564, 0.3518], ["Y", 0.3667, 0.6116, 0.575], ["O", 0.1726, 0.9569, 0.2806], ["O", 0.0016, 0.6251, 0.6464], ["O", 0.6342, 0.2088, 0.893], ["Y", 0.3862, 0.6943, 0.7177], ["Be", 0.5523, 0.5775, 0.3517], ["Be", 0.7867, 0.8403, 0.3138], ["Be", 0.9429, 0.0629, 0.2988], ["O", 0.3921, 0.2335, 0.478], ["O", 0.5601, 0.6873, 0.7741], ["O", 0.1789, 0.5096, 0.7089], ["Y", 0.1863, 0.7895, 0.5059], ["O", 0.0061, 0.2239, 0.5973], ["Y", 0.1455, 0.1875, 0.6742], ["O", 0.0931, 0.1557, 0.2764], ["Be", 0.828, 0.2442, 0.2869], ["Y", 0.2916, 0.5861, 0.416], ["O", 0.3423, 0.7041, 0.4949], ["O", 0.2602, 0.267, 0.5975], ["O", 0.5744, 0.4181, 0.6489], ["Y", 0.7421, 0.8566, 0.7252], ["Y", 0.3176, 0.0658, 0.7506], ["O", 0.8273, 0.37, 0.5929], ["O", 0.9494, 0.3641, 0.2537], ["Be", 0.2301, 0.7847, 0.7818], ["O", 0.523, 0.238, 0.3697], ["Y", 0.6728, 0.1216, 0.7235], ["O", 0.4822, 0.4444, 0.3199], ["O", 0.1381, 0.9589, 0.5028], ["Y", 0.7339, 0.6049, 0.8112], ["O", 0.0339, 0.4054, 0.4352], ["Be", 0.1954, 0.1045, 0.2666], ["O", 0.4519, 0.5887, 0.6568], ["Y", 0.2211, 0.7771, 0.3055], ["Y", 0.1233, 0.3618, 0.3032], ["Be", 0.0031, 0.8327, 0.8196], ["O", 0.8098, 0.9374, 0.2631], ["O", 0.8004, 0.942, 0.6277], ["O", 0.8979, 0.8406, 0.7775], ["Be", 0.145, 0.2697, 0.5623], ["O", 0.212, 0.3582, 0.3889], ["O", 0.5005, 0.5751, 0.4133], ["Y", 0.0191, 0.7816, 0.7081], ["O", 0.1765, 0.5729, 0.3353], ["O", 0.2505, 0.7987, 0.5954], ["Be", 0.8384, 0.4386, 0.7672], ["O", 0.2226, 0.045, 0.4046], ["Be", 0.6017, 0.7658, 0.3965], ["O", 0.9618, 0.3899, 0.7745], ["Y", 0.4589, 0.3268, 0.5617], ["O", 0.477, 0.7973, 0.3922], ["Be", 0.6182, 0.2489, 0.8324], ["Y", 0.548, 0.9068, 0.4853], ["Y", 0.4387, 0.984, 0.623], ["O", 0.8054, 0.732, 0.5591], ["O", 0.9866, 0.5844, 0.504], ["O", 0.0036, 0.1384, 0.4431], ["O", 0.5363, 0.8607, 0.576], ["O", 0.1506, 0.8661, 0.7992], ["O", 0.3814, 0.9875, 0.4666], ["O", 0.6867, 0.2339, 0.2938], ["O", 0.158, 0.1663, 0.7727], ["O", 0.8779, 0.1368, 0.88], ["O", 0.2159, 0.4122, 0.8063], ["O", 0.999, 0.7116, 0.3205], ["O", 0.36, 0.3498, 0.7197], ["O", 0.7027, 0.8476, 0.4489], ["Be", 0.3976, 0.3756, 0.2687], ["Y", 0.9841, 0.3864, 0.5291], ["Be", 0.6058, 0.3125, 0.6815], ["Y", 0.3611, 0.2849, 0.3925], ["Be", 0.2659, 0.3268, 0.7715], ["Be", 0.2898, 0.9399, 0.4055], ["Y", 0.9808, 0.203, 0.797], ["O", 0.3002, 0.8526, 0.724], ["O", 0.9135, 0.7431, 0.8702], ["O", 0.7841, 0.3605, 0.3959], ["Be", 0.7106, 0.2132, 0.5731], ["O", 0.4157, 0.903, 0.2501], ["Be", 0.5031, 0.9428, 0.3781], ["O", 0.6551, 0.7317, 0.3397], ["Be", 0.8146, 0.8132, 0.6117], ["Be", 0.2784, 0.0658, 0.4715], ["O", 0.8943, 0.1744, 0.3236], ["Y", 0.4589, 0.1125, 0.2847], ["Be", 0.4618, 0.4604, 0.6762], ["O", 0.1734, 0.3564, 0.5086], ["O", 0.5377, 0.1079, 0.7993], ["O", 0.7058, 0.3946, 0.8104], ["Y", 0.4117, 0.6191, 0.8484], ["Y", 0.8481, 0.1881, 0.4144], ["O", 0.7499, 0.0249, 0.7844], ["Y", 0.9884, 0.9361, 0.4366], ["O", 0.5699, 0.9019, 0.6841], ["O", 0.7152, 0.1101, 0.6221], ["O", 0.3102, 0.4421, 0.2441], ["Y", 0.5934, 0.2248, 0.463], ["Be", 0.031, 0.864, 0.312], ["O", 0.7548, 0.3508, 0.7052], ["O", 0.1818, 0.7686, 0.4109], ["Y", 0.975, 0.4014, 0.6694], ["H", 0.9302, 0.4208, 0.229], ["H", 0.737, 0.9398, 0.2422], ["H", 0.3655, 0.5422, 0.2398], ["H", 0.4232, 0.8856, 0.2113], ["H", 0.5407, 0.4743, 0.9041], ["H", 0.9532, 0.7107, 0.8981], ["H", 0.7054, 0.2819, 0.9154], ["H", 0.9227, 0.1632, 0.916]]}, "structure_after_r2scan": {"lattice_angstrom": [[11.0, 0.0, 0.0], [-5.5, 9.526, 0.0], [0.0, 0.0, 23.958]], "sites_fractional": [["Mo", 0.1221, 0.6245, 0.0686], ["S", 0.7913, 0.293, 0.006], ["S", 0.7891, 0.2922, 0.1354], ["Mo", 0.2886, 0.9583, 0.0697], ["S", 0.9548, 0.6251, 0.0042], ["S", 0.9569, 0.6258, 0.1347], ["Mo", 0.1235, 0.1256, 0.07], ["S", 0.79, 0.793, 0.0037], ["S", 0.7888, 0.7913, 0.1345], ["Mo", 0.2899, 0.4592, 0.0689], ["S", 0.9577, 0.126, 0.0057], ["S", 0.9563, 0.1248, 0.1355], ["Mo", 0.456, 0.7925, 0.0679], ["S", 0.1219, 0.4572, 0.0038], ["S", 0.1249, 0.4601, 0.1346], ["Mo", 0.4556, 0.2919, 0.0699], ["S", 0.1229, 0.9591, 0.0044], ["S", 0.1223, 0.9584, 0.1351], ["Mo", 0.6228, 0.626, 0.0687], ["S", 0.2897, 0.2915, 0.0041], ["S", 0.2892, 0.2935, 0.1344], ["Mo", 0.7899, 0.9587, 0.0696], ["S", 0.4559, 0.6255, 0.0029], ["S", 0.4566, 0.6271, 0.1335], ["Mo", 0.6227, 0.1259, 0.07], ["S", 0.2885, 0.7925, 0.0033], ["S", 0.2876, 0.7894, 0.1332], ["Mo", 0.7891, 0.4591, 0.0701], ["S", 0.4553, 0.1249, 0.005], ["S", 0.4555, 0.1252, 0.1355], ["Mo", 0.9558, 0.7924, 0.0694], ["S", 0.6225, 0.4576, 0.0044], ["S", 0.622, 0.4599, 0.1349], ["Mo", 0.9571, 0.2924, 0.0706], ["S", 0.6246, 0.9616, 0.0039], ["S", 0.6225, 0.9578, 0.1341], ["O", 0.1479, 0.5346, 0.5935], ["Be", 0.8777, 0.1217, 0.6295], ["Y", 0.6703, 0.6522, 0.4852], ["O", 0.9313, 0.1739, 0.698], ["Y", 0.8028, 0.5608, 0.6079], ["Be", 0.6791, 0.2959, 0.3493], ["Be", 0.1221, 0.3089, 0.4452], ["Y", 0.6456, 0.0231, 0.8614], ["Be", 0.8561, 0.578, 0.4872], ["Be", 0.1529, 0.5049, 0.7734], ["O", 0.7065, 0.4674, 0.5092], ["O", 0.1775, 0.0182, 0.6819], ["Y", 0.983, 0.5821, 0.3918], ["O", 0.3584, 0.2309, 0.2568], ["O", 0.5534, 0.5306, 0.8687], ["O", 0.9489, 0.9301, 0.3356], ["O", 0.5049, 0.1619, 0.6863], ["O", 0.9106, 0.6097, 0.7606], ["Be", 0.1428, 0.6649, 0.6129], ["O", 0.2614, 0.6713, 0.7978], ["O", 0.8325, 0.7493, 0.6662], ["O", 0.51, 0.8195, 0.8861], ["O", 0.7703, 0.2007, 0.5047], ["O", 0.8691, 0.6815, 0.4397], ["Be", 0.6618, 0.9467, 0.621], ["O", 0.4954, 0.5373, 0.5381], ["O", 0.5513, 0.1755, 0.5621], ["O", 0.6292, 0.0655, 0.4099], ["O", 0.393, 0.9632, 0.351], ["Y", 0.3765, 0.6189, 0.5737], ["O", 0.1851, 0.9673, 0.2795], ["O", 0.0119, 0.6332, 0.6461], ["O", 0.6329, 0.2144, 0.8941], ["Y", 0.3952, 0.7024, 0.7157], ["Be", 0.5642, 0.584, 0.3511], ["Be", 0.7964, 0.8459, 0.3124], ["Be", 0.9489, 0.0679, 0.2959], ["O", 0.4022, 0.2415, 0.4773], ["O", 0.5696, 0.6984, 0.7726], ["O", 0.1887, 0.5124, 0.7081], ["Y", 0.1952, 0.7969, 0.5043], ["O", 0.0158, 0.2337, 0.597], ["Y", 0.1534, 0.1976, 0.6735], ["O", 0.0964, 0.1611, 0.2707], ["Be", 0.8343, 0.251, 0.2865], ["Y", 0.3006, 0.5901, 0.4155], ["O", 0.3506, 0.7114, 0.4936], ["O", 0.2717, 0.2808, 0.5976], ["O", 0.5849, 0.4275, 0.6481], ["Y", 0.7538, 0.8674, 0.7242], ["Y", 0.3277, 0.078, 0.7497], ["O", 0.8364, 0.3783, 0.5916], ["O", 0.9551, 0.3786, 0.2555], ["Be", 0.2421, 0.7961, 0.7797], ["O", 0.5304, 0.2442, 0.3687], ["Y", 0.6833, 0.1312, 0.7222], ["O", 0.4965, 0.4526, 0.3181], ["O", 0.1477, 0.9676, 0.5017], ["Y", 0.7463, 0.6148, 0.8103], ["O", 0.0423, 0.4084, 0.4334], ["Be", 0.2026, 0.113, 0.2649], ["O", 0.462, 0.5964, 0.6558], ["Y", 0.2311, 0.7817, 0.3056], ["Y", 0.1283, 0.3664, 0.3034], ["Be", 0.0142, 0.8411, 0.8186], ["O", 0.812, 0.9413, 0.2612], ["O", 0.8095, 0.9504, 0.6266], ["O", 0.9073, 0.8498, 0.7778], ["Be", 0.1552, 0.2798, 0.5617], ["O", 0.2199, 0.3629, 0.3867], ["O", 0.509, 0.5791, 0.4121], ["Y", 0.0312, 0.792, 0.7072], ["O", 0.1847, 0.5781, 0.3349], ["O", 0.2585, 0.8092, 0.594], ["Be", 0.8491, 0.4477, 0.7669], ["O", 0.2333, 0.0548, 0.4033], ["Be", 0.6088, 0.7719, 0.3953], ["O", 0.9722, 0.3991, 0.7742], ["Y", 0.4683, 0.336, 0.5606], ["O", 0.4831, 0.8012, 0.3897], ["Be", 0.6249, 0.2569, 0.8324], ["Y", 0.5556, 0.914, 0.4846], ["Y", 0.4468, 0.9929, 0.6222], ["O", 0.8154, 0.7399, 0.5584], ["O", 0.996, 0.5901, 0.5007], ["O", 0.0122, 0.1438, 0.4416], ["O", 0.5437, 0.8685, 0.5756], ["O", 0.1621, 0.8766, 0.7978], ["O", 0.3892, 0.9945, 0.4655], ["O", 0.6906, 0.2354, 0.2918], ["O", 0.166, 0.1756, 0.772], ["O", 0.8816, 0.1511, 0.88], ["O", 0.2271, 0.4221, 0.8065], ["O", 0.009, 0.7178, 0.3177], ["O", 0.3714, 0.3574, 0.7198], ["O", 0.7074, 0.8535, 0.4477], ["Be", 0.407, 0.3851, 0.2681], ["Y", 0.9927, 0.3936, 0.5278], ["Be", 0.6154, 0.3219, 0.681], ["Y", 0.372, 0.2951, 0.392], ["Be", 0.2756, 0.3357, 0.771], ["Be", 0.2987, 0.9483, 0.4042], ["Y", 0.9881, 0.2106, 0.7963], ["O", 0.3093, 0.8621, 0.7214], ["O", 0.929, 0.7499, 0.87], ["O", 0.7929, 0.3648, 0.3932], ["Be", 0.7195, 0.2211, 0.572], ["O", 0.4244, 0.9088, 0.2489], ["Be", 0.5115, 0.9482, 0.3766], ["O", 0.6658, 0.7387, 0.3393], ["Be", 0.8254, 0.8222, 0.611], ["Be", 0.2889, 0.0743, 0.4704], ["O", 0.9004, 0.1784, 0.3217], ["Y", 0.4616, 0.1178, 0.2844], ["Be", 0.4722, 0.4683, 0.6758], ["O", 0.1826, 0.3632, 0.5072], ["O", 0.5461, 0.1176, 0.7985], ["O", 0.717, 0.4031, 0.8112], ["Y", 0.4219, 0.6275, 0.8456], ["Y", 0.8551, 0.1919, 0.4137], ["O", 0.7583, 0.0339, 0.7841], ["Y", 0.0011, 0.9439, 0.435], ["O", 0.5803, 0.9115, 0.6836], ["O", 0.7247, 0.1189, 0.6211], ["O", 0.3214, 0.4553, 0.2453], ["Y", 0.6033, 0.2334, 0.4622], ["Be", 0.042, 0.8709, 0.3095], ["O", 0.765, 0.3608, 0.7046], ["O", 0.1883, 0.7774, 0.4088], ["Y", 0.9849, 0.41, 0.6681], ["H", 0.9364, 0.4506, 0.2432], ["H", 0.7321, 0.9466, 0.2483], ["H", 0.378, 0.5555, 0.2499], ["H", 0.4479, 0.8904, 0.2126], ["H", 0.544, 0.4664, 0.8978], ["H", 0.9738, 0.7133, 0.8935], ["H", 0.708, 0.2887, 0.9149], ["H", 0.9272, 0.1861, 0.9154]]}, "definitions": "The barrier for holes is the channel's valence edge less the insulator's, and that for electrons is the insulator's conduction edge less the channel's. By our own rule, the glass's valence edge passes over one filled level for every 20 anions, which in oxides usually puts it 0.2 to 0.7 eV under the highest, and with nitrogen can put it further. Its conduction edge passes over up to as many empty levels that are spread over fewer than ten atoms.", "run_times": ["r²SCAN and HSE06 on the channel in our DFT code, 2 runs (3 to 12 atoms): 8 to 30 s each on 16 vCPUs (AMD EPYC, Intel Xeon).", "melt, quench and vibrations of the glass with PET-MAD, 6 runs (117 atoms): 1,626 to 2,444 s each on 4 vCPUs (AMD EPYC).", "r²SCAN relaxation of the glass in our DFT code, 6 runs (117 atoms): 111 to 686 s each on 16 vCPUs (AMD EPYC, Intel Xeon).", "levels of the glass in our DFT code, once with HSE06 and twice with dielectric-dependent PBE0, 6 runs (117 atoms): 167 to 436 s each on 16 vCPUs (AMD EPYC, Intel Xeon).", "melt and quench of the film with PET-MAD, 16 runs (138 atoms): 2,258 to 4,412 s each on 4 vCPUs (AMD EPYC).", "relaxation of the sheet on the film with PET-MAD and D3, 16 runs (174 atoms): 532 to 714 s each on 4 vCPUs (AMD EPYC).", "r²SCAN+rVV10 relaxation of the stack in our DFT code, 16 runs (174 atoms): 68 to 179 s each on 16 vCPUs (AMD EPYC, Intel Xeon)."]}